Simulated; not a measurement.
{"formula": "Li7CoN4", "space_group": "P4_2/nmc", "property": "relaxed structure and formation energy", "method": {"name": "r²SCAN", "program": "dft", "known_error": "On compounds other than oxides and halides in our tests, it missed measured formation enthalpies by 0.06 eV per atom and volumes by 1.6% on average. Its competing phases and elements may have used any of our builds. Put on one zero, their energies agreed within 0.13 meV per atom in nine of ten, but about one magnetic run in fifty ended in another state."}, "notes": ["A learned potential took the relaxation's first steps, and DFT finished it. No distortion of lower symmetry was looked for, except any that an order of spins or orbitals brings, so the crystal may be unstable against one.", "The hull is built from a list of measured and predicted phases of these elements, in the same method. Most of those were relaxed by a learned potential and then loosely by DFT, which in a few left the potential's cell as it was.", "In our tests the cohesive energies of 22 transition metals missed by 0.4 eV per atom on average, and a compound carries its elements' errors in proportion.", "A label such as Li1 counts that element's sites, in the structure's order.", "The formation energy is relative to bcc Li, ferromagnetic fcc Co (lower in r²SCAN than its usual form) and N₂ molecules.", "Our list of phases has no other structure of this formula, so none was compared."], "caution": "Some of these results are doubtful; see the notes after them.", "values": {"formation_energy_eV_per_atom": -0.427, "energy_above_hull_meV_per_atom": 0, "cohesive_energy_eV_per_atom": 3.34, "band_gap_eV": 0.41, "gap_is_direct": false, "least_direct_gap_eV": 0.59, "density_g_per_cm3": 2.56, "volume_Å3_per_atom": 8.82, "magnetic_order": "none", "list_of_orders": [{"order": "no moments", "energy_meV_per_magnetic_atom": -49}, {"order": "spins opposed in all of the Co–Co pairs at 4.73 Å, half at 5.31 Å and all at 6.73 Å (2.2 μB on Co)", "energy_meV_per_magnetic_atom": -24}, {"order": "spins opposed in none of the Co–Co pairs at 4.73 Å, half at 5.31 Å and all at 6.73 Å (2.2 μB on Co)", "energy_meV_per_magnetic_atom": -20}, {"order": "spins opposed in all of the Co–Co pairs at 4.73 Å, half at 5.31 Å and half at 6.73 Å (2.2 μB on Co)", "energy_meV_per_magnetic_atom": -4.4}, {"order": "parallel spins (2.3 μB on Co)", "energy_meV_per_magnetic_atom": 0}], "dimensions_of_bonding": 3, "is_polar": false, "nearest_neighbours_Å": {"Co–N": 1.8, "Li–N": 2.02}, "neighbours": {"Li1": "4 N at 2.05 Å [LiN₄ tetrahedron, angles 94 to 118°]", "Li2": "4 N (2 at 2.04 and 2 at 2.35 Å, the nearest two 127° apart) [LiN₄ tetrahedron, uneven bonds, angles 102 to 127°]", "Li3": "4 N (2 at 2.02 and 2 at 2.12 Å) [LiN₄ tetrahedron, angles 92 to 117°]", "Co": "4 N at 1.80 Å [CoN₄ tetrahedron]", "N": "1 Co at 1.80 Å and 7 Li at 2.02 to 2.35 Å [distorted NCoLi₇ cube]"}, "shortest_distances_of_other_pairs_Å": {"Li–Li": 2.25, "Li–Co": 2.39}, "lowest_mixture_of_other_formulas": [{"formula": "Li8CoN3", "space_group": "C2/m", "share_of_atoms": 0.5, "formation_energy_eV_per_atom": -0.441, "structure_is_by_analogy": true}, {"formula": "LiN", "space_group": "Immm", "share_of_atoms": 0.25, "formation_energy_eV_per_atom": -0.388, "structure_is_from": "OQMD"}, {"formula": "Li3CoN2", "space_group": "Ibam", "share_of_atoms": 0.25, "formation_energy_eV_per_atom": -0.403, "structure_is_by_analogy": true}], "energy_above_that_mixture_meV_per_atom": -9}, "structure": {"origin_choice": 2, "cell": {"a": 6.657, "c": 4.779}, "sites": [["Li", "2a", 0.75, 0.25, 0.75], ["Li", "4d", 0.25, 0.25, 0.1492], ["Li", "8f", 0.011, 0.989, 0.25], ["Co", "2b", 0.75, 0.25, 0.25], ["N", "8g", 0.25, 0.5244, 0.9582]], "relaxed_in": "r²SCAN", "before_relaxation": {"source": "a guess, made by putting other elements into another crystal's structure, and relaxing or resizing it with learned potentials", "space_group": "P4_2/nmc", "origin_choice": 2, "cell": {"a": 6.668, "c": 4.772}, "sites": [["Li", "2a", 0.75, 0.25, 0.75], ["Li", "4d", 0.25, 0.25, 0.169], ["Li", "8f", 0.01, 0.99, 0.25], ["Co", "2b", 0.75, 0.25, 0.25], ["N", "8g", 0.25, 0.5221, 0.9581]]}}, "notes_on_the_results": {"notes": ["With a gap as narrow as this crystal's, r²SCAN can put the wrong valley lowest, as it does in Ge.", "Through its 4 N, Li1 shares edges with 4 Li and 2 Co, and corners with 16 Li (Li–N–Li 111 to 176°). Through its 4 N, Li2 shares edges with 6 Li, and corners with 12 Li (Li–N–Li 97 to 176°) and 4 Co. Through its 4 N, Li3 shares edges with 5 Li and 1 Co, and corners with 14 Li (Li–N–Li 97 to 165°) and 2 Co. Through its 4 N, Co shares edges with 6 Li, and corners with 16 Li.", "The relaxed crystal is itself among the listed phases, one built by analogy with a form of Li₇VN₄.", "This is the lowest state found from eight collinear starts. The list's distances and energies, per Co, are from rougher runs with fewer k-points, on the structure relaxed from parallel spins. With the two compared states relaxed and with the full k-points, this state lies 189 meV per Co below parallel spins. The list leaves out further states, from −3.4 up. In the list, the states at −24, −20, −4.4 and 0 are metals.", "The band gap is indirect, from Γ to a point near k = (0.47, 0.03, 0.26). The least direct gap lies at Γ. Here k is in the reciprocal axes of the conventional cell.", "In r²SCAN, a gap as narrow as this crystal's is often half the real one, or less."]}, "run_times": {"relaxation_and_ground_state": ["The learned potential PET-OMat, first guess at the structure, which DFT may not use (24 atoms): 10 s on 4 vCPUs (AMD EPYC).", "r²SCAN single point, 3 runs (24 atoms): from 12 s (192 k-points, light settings) to 13 s (180 k-points) on 4 vCPUs (Intel Xeon), summing to 38 s.", "r²SCAN single point, 9 runs (spin-polarised): from 9 s (24 atoms, 192 k-points, light settings) to 34 s (48 atoms, 96 k-points, light settings) on 16 vCPUs, summing to 2.6 min.", "r²SCAN relaxation, 2 runs (24 atoms, 180 k-points, 7 steps): 11 s and 14 s (spin-polarised) on 16 vCPUs (AMD EPYC).", "r²SCAN single point with band energies (24 atoms, 175 k-points, bands at 78 k-points): 32 s on 16 vCPUs (Intel Xeon).", "r²SCAN single point with band energies (24 atoms, 175 k-points, bands at 10 k-points): 22 s on 4 vCPUs (Intel Xeon).", "Together these used 61 vCPU-minutes."]}}